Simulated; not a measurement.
{"formula": "PtSnS", "space_group": "Pca2_1", "property": "core-level binding energy in X-ray photoemission", "of": {"line": "Pt 4f7/2"}, "method": {"name": "HSE06 without the valence electrons' spin–orbit coupling, with a core electron taken out of one atom in a supercell of 24 atoms, and the valence electrons relaxed (ΔSCF)", "program": "dft", "known_error": "In our tests without moments, this calculation in HSE06 put 15 measured lines of elements past Ti too low by 0.4 to 2.8 eV, so only differences between one element's crystals should be set against measurements."}, "notes": ["The hole leaves the supercell charged. The DFT code adds 0.16 eV for its periodic images, with the electrons' permittivity of 16.6 to 17.3 that it gives in r²SCAN.", "Counted from the valence band's top, an energy tells as much of that top as of the atom's charge, and a spectrum that is counted from the Fermi level would lie higher.", "The energies are the calculation's own, with no measured line to set their scale. In the supercell, the DFT code's search for a lower state of the electrons was off. Satellites, vibrations and surfaces are left out."], "values": {"binding_energy_from_the_valence_band_top_eV": 70.73, "counted_from": "the valence band's top"}, "structure": {"cell": {"a": 6.165, "b": 6.174, "c": 6.144}, "sites": [["Pt", "4a", 0.0072, 0.2359, 0], ["Sn", "4a", 0.1163, 0.6334, 0.1131], ["S", "4a", 0.1196, 0.1277, 0.3787]], "relaxed_in": "r²SCAN", "starting_structure": "a calculated one from the Open Quantum Materials Database"}, "ground_state": {"method": "r²SCAN", "program": "dft", "energy_above_hull_meV_per_atom": 0, "magnetic_order": "none"}, "notes_on_the_results": {"notes": ["The same calculation in plain r²SCAN gives 71.90 eV. Part of that difference is the core's own, and alike in all of the element's crystals.", "The energies include +0.05 eV, by which a finer search of the k-points moves their zero in the ground state's own functional.", "The remaining notes are on the crystal's structure and ground state.", "At its size, the gap in r²SCAN is typically 20 to 40% too narrow, by our tests, and can be under half the real one."]}, "run_times": {"this_property": ["HSE06 single point (12 atoms, 32 k-points): 25 s on 16 vCPUs (AMD EPYC).", "r²SCAN DFPT permittivity and Born charges with their ground state (12 atoms, 128 k-points, further k-points of its own for the field's response): 53 s on 16 vCPUs (AMD EPYC).", "pydefect, image-charge correction: 2 s on 4 vCPUs (AMD EPYC).", "HSE06 ΔSCF core-level binding energy from a ground state and a spin-polarised core-hole run (24 atoms, 16 k-points): 15 min on 16 vCPUs (AMD EPYC).", "r²SCAN single point (12 atoms, 32 k-points): 11 s on 4 vCPUs (AMD EPYC).", "r²SCAN ΔSCF core-level binding energy from a ground state and a spin-polarised core-hole run (24 atoms, 16 k-points): 46 s on 16 vCPUs (AMD EPYC).", "Together these used 4.6 vCPU-hours."]}}